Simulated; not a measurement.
{"formula": "Sc(NH3)(NH2)F2", "space_group": "P2_1/c", "property": "band gap", "method": {"name": "HSE06, without phonons or spin–orbit coupling, but for the values that name the coupling", "program": "dft"}, "notes": ["Coordinates of k are in the reciprocal axes of the conventional cell."], "structure": {"cell": {"a": 7.653, "b": 5.346, "c": 11.066, "beta": 128.75}, "sites": [["Sc", "4e", 0.2247, 0.0487, 0.3737], ["N", "4e", 0.0112, 0.1478, 0.8449], ["N", "4e", 0.3385, 0.1881, 0.7701], ["H", "4e", 0.0712, 0.7117, 0.6158], ["H", "4e", 0.1083, 0.0043, 0.9191], ["H", "4e", 0.2245, 0.1467, 0.6554], ["H", "4e", 0.3882, 0.0207, 0.8271], ["H", "4e", 0.4768, 0.2417, 0.2881], ["F", "4e", 0.1804, 0.6519, 1.0006], ["F", "4e", 0.4781, 0.6915, 0.9216]], "relaxed_in": "r²SCAN+rVV10", "starting_structure": "a guess, made by putting other elements into another crystal's structure, and relaxing or resizing it with learned potentials"}, "values": {"band_gap_eV": 6.84, "gap_type": "indirect", "valence_top_at": "zone-boundary point k = (0.5, 0, 0)", "conduction_bottom_at": "Γ", "least_direct_gap_eV": 6.88, "least_direct_gap_at": "Γ", "band_gap_with_spin_orbit_eV": 6.84}, "ground_state": {"method": "r²SCAN+rVV10", "program": "dft", "energy_above_hull_meV_per_atom": 0, "band_gap_eV": 5.44, "magnetic_order": "none"}, "notes_on_the_results": {"notes": ["Spin–orbit coupling doesn't change the gap in r²SCAN on this structure, and so is taken not to change HSE06's."], "on_the_method": {"known_error": "In our tests on 19 halides to which it gave over 6 eV, HSE06 was 2 eV narrower than the measured gap on average."}}, "run_times": {"this_property": ["HSE06 single point with band energies (40 atoms, 18 k-points, bands at 6 k-points): 13 s on 16 vCPUs (Intel Xeon).", "r²SCAN single point (40 atoms, 24 k-points): 16 s on 4 vCPUs (Intel Xeon).", "r²SCAN single point (40 atoms, 120 k-points): 8 s on 16 vCPUs (AMD EPYC).", "r²SCAN single point with band energies, 2 runs (40 atoms, 24 k-points): 10 s (bands at 25 k-points) and 11 s (bands at 85 k-points) on 16 vCPUs.", "r²SCAN+SOC single point with band energies (40 atoms, 24 k-points, with a search for the band edges over many further k-points): 18 s on 16 vCPUs (AMD EPYC).", "Together these used 17 vCPU-minutes.", "Of these, the runs added for a study of the band edges with spin–orbit coupling (methods run: r²SCAN, r²SCAN+SOC) used 14 vCPU-minutes.", "A calculation may also rest on runs that weren't added for it."]}}